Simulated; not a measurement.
{"material": "amorphous Ti₄₉Hf₂₈Ta₂₃ oxide", "nominal_atomic_percent": {"Hf": 8.99, "O": 67.9, "Ta": 7.38, "Ti": 15.73}, "how_its_cells_were_made": "The learned potential PET-MAD-S 1.6 cooled 6 melts of about 100 atoms (starting temperature 3600 to 4400 K) at 80 to 97 K/ps, with its pressure corrected to DFT's, to 45% of their starting temperature, and then to 300 K in a few ps. VASP, in r²SCAN+rVV10 without spin, then relaxed each glass's atoms and volume at 0 K. Springs kept the hot anions from pairing. So fast a quench leaves more disorder than a real glass has, and the composition may really crystallise or unmix.", "cells": 6, "density": {"method": "The volume that VASP's r²SCAN+rVV10 gave after the learned potential's quench.", "known_error": "It was 4% from the measured density (root mean square) in 45 oxide glasses and dense films.", "g_per_cm3": 6.5}, "thermal_conductivity": {"method": "Calculated by the harmonic theory of Allen and Feldman, in r²SCAN+rVV10 without spin, by our plane-wave PAW DFT code. That relaxed each cell's atoms again at its volume, to 0.003 eV/Å, and found its force constants by perturbation theory, at 500 eV and Γ. They were interpolated to 4×4×4 wavevectors, with the long-ranged forces of the Born charges. A mode's diffusivity sums its couplings to the others by the heat flux, and we gave that sum's delta function a Gaussian's standard deviation of 1.1 to 1.3 meV, which is four spacings of the lower half of the modes. The modes have Bose–Einstein statistics, and the structure is frozen at every temperature. Anharmonicity, the long free paths of sound waves, any electrons' heat and a film's interfaces are left out.", "known_error": "It usually reads low, and it failed its check on films. For about 55 bulk oxide glasses at room temperature, it gave a median 0.8 of the measured value, and 0.65 to 1.1 for eight in ten. About a quarter of those were measured as diffusivities, which we multiplied by our own heat capacities. For 19 oxide and nitride films the median was 0.8 too, but that range was 0.5 to 1.6, and it predicted the changes between one laboratory's films no better than assuming none. In–Zn and In–Ga–Zn oxides read 0.45 to 0.75, and no oxide of Hf or Zr could be checked. Other temperatures are nearly unchecked, and the cold values can be much lower still, as Si₃N₄'s was at 100 K.", "numerical_tests": "In tests on three to fourteen oxide cells each, other k-points, a higher cutoff or HSE06 moved the value at 300 K by under 2%. Twice the atoms moved Al₂O₃'s by 2%, and SiO₂'s by −1 ± 8%. VASP's force constants, with our own sum, agreed within 3% in two cells.", "cautions": ["Some of these results are doubtful; see the notes after them."], "at_300_k_w_per_m_k": 0.859, "its_standard_error_over_the_cells": 0.005, "by_cell_at_300_k_w_per_m_k": {"1": 0.85, "2": 0.869, "3": 0.866, "4": 0.855, "5": 0.872, "6": 0.842}, "thermal_diffusivity_at_300_k_mm2_per_s": 0.344, "by_temperature_w_per_m_k": {"100 K": 0.391, "150 K": 0.56, "200 K": 0.691, "250 K": 0.788, "300 K": 0.859, "400 K": 0.952, "500 K": 1.01, "600 K": 1.04}, "notes_on_the_results": {"cautions": ["In cell 4, some interpolated modes away from Γ are imaginary, and are left out."]}}, "minimum_thermal_conductivity": {"method": "Cahill and Pohl's formula, for comparison, with the speeds of sound from Voigt's averages of VASP's r²SCAN+rVV10 elastic constants. For those a learned potential proposed how the ions follow a strain.", "known_error": "For about 75 oxides and nitrides, the value at 300 K was a median 1.0 times the measured one, and 0.7 to 1.6 for eight in ten. Such cells' Young's moduli average about a fifth under the measured ones, so the speeds are probably a tenth low.", "longitudinal_and_transverse_speeds_km_per_s": [5.1, 2.69], "at_300_k_w_per_m_k": 0.98, "at_high_temperature_w_per_m_k": 1.1}, "thermodynamics": {"method": "Our harmonic sums over the same r²SCAN+rVV10 modes of our DFT code, at constant volume.", "known_error": "They weren't checked against measurements. They leave out anharmonicity, expansion, the glass transition and the configurational entropy.", "heat_capacity_j_per_g_k": {"100 K": 0.15, "150 K": 0.232, "200 K": 0.298, "250 K": 0.347, "300 K": 0.384, "400 K": 0.432, "500 K": 0.46, "600 K": 0.477}, "vibrational_entropy_at_300_k_j_per_k_and_mole_of_atoms": 18.6, "zero_point_energy_mev_per_atom": 72.6}, "vibrations": {"method": "Our sums over the same harmonic r²SCAN+rVV10 modes and Allen–Feldman diffusivities of our DFT code, with the cells pooled. A participation ratio is 1 where all atoms share a mode's energy equally.", "known_error": "They weren't checked against measurements. In four cells of various glasses, VASP's wavenumbers agreed within about 5 cm⁻¹ (root mean square). So small a cell describes the lowest band poorly, and overstates a localised mode's participation ratio.", "columns": ["per cent of the modes", "their mean diffusivity in mm²/s", "per cent of the conductivity at 300 K", "their mean participation ratio at Γ", "per cent of the infrared intensity at Γ, by the Born charges of every cell"], "by_wavenumber_per_cm": {"0 to 50": [1.3, 0.968, 5.1, 0.19, 0.1], "50 to 100": [6.8, 0.482, 12.8, 0.21, 0.6], "100 to 150": [8.0, 0.379, 11.6, 0.28, 1.4], "150 to 200": [8.4, 0.342, 10.7, 0.38, 2.9], "200 to 250": [8.4, 0.324, 9.7, 0.41, 5.9], "250 to 300": [8.2, 0.328, 9.2, 0.42, 7.9], "300 to 350": [7.5, 0.315, 7.7, 0.39, 9.5], "350 to 400": [7.3, 0.3, 6.6, 0.39, 8.8], "400 to 450": [6.9, 0.29, 5.6, 0.37, 9.6], "450 to 500": [6.8, 0.287, 5.1, 0.35, 10.4], "500 to 550": [5.8, 0.281, 3.9, 0.33, 10.8], "550 to 600": [5.2, 0.279, 3.2, 0.29, 8.6], "600 to 650": [4.7, 0.291, 2.7, 0.29, 7.9], "650 to 700": [3.5, 0.286, 1.8, 0.27, 5.0], "700 to 750": [2.4, 0.328, 1.2, 0.25, 3.0], "750 to 800": [2.6, 0.327, 1.2, 0.25, 1.9], "800 to 850": [2.4, 0.334, 1.0, 0.2, 2.6], "850 to 900": [2.0, 0.267, 0.6, 0.15, 1.9], "900 to 950": [1.3, 0.198, 0.3, 0.09, 0.9], "950 to 1000": [0.5, 0.062, 0.0, 0.05, 0.5]}}, "dielectric_response": {"method": "Perturbation theory in r²SCAN+rVV10 by our DFT code, on a shifted 2×2×2 mesh, with the ions' part from the harmonic modes at Γ. One soft mode can dominate that part in a cell, so these are medians over every cell.", "known_error": "These weren't themselves checked against measurements. In 356 oxide cells both constants were a median 2% above those of a method in VASP, whose static constant erred by about 25% against measured oxides. That one was 1.6 to 1.8 times too high for five of nine films with much La or Zr, and only 0.4 to 0.6 of the four highest measured constants, those of Nb₂O₅, SrTa₂O₆, LaLuO₃ and a bismuth borate.", "electronic_dielectric_constant": 4.87, "static_dielectric_constant": 22.9, "mean_born_charges_e": {"Hf": 5.4, "O": -2.55, "Ta": 6.23, "Ti": 5.03}}, "run_times": ["r²SCAN+rVV10 relaxation, perturbation theory with a field and Allen–Feldman sums in our DFT code, 6 runs (96 to 103 atoms): 554 to 752 s each on 16 vCPUs (AMD EPYC)."]}